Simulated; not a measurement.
{"formula": "ZnMnF6", "space_group": "R-3", "property": "band gap and magnetic moments under pressure", "method": {"name": "r²SCAN+U (U = 1.7 eV on Mn), from cells of slightly less and more volume with the shape and atoms relaxed, at 0 K", "program": "dft", "known_error": "In our tests of r²SCAN on nine mostly stiff crystals without moments, the gap's dE/d ln V was on average 1.0 eV from the measured one and its dE/dP 7 meV per GPa, though a soft crystal's error per GPa can be many times that, and those tests say nothing of a magnet's slopes."}, "notes": ["The remaining notes are on the crystal's structure and ground state.", "In our tests on five chlorides and bromides, the gap in r²SCAN with a U was up to 1.5 eV too narrow. We have tested no fluoride, whose gap may be several eV too narrow.", "r²SCAN+U can choose the wrong magnetic order, or give one to a crystal that really has none."], "caution": "Some of these results are doubtful; see the notes after them.", "structure": {"cell": {"a": 4.939, "c": 13.283}, "sites": [["Zn", "3a", 0, 0, 0], ["Mn", "3b", 0, 0, 0.5], ["F", "18f", 0.0207, 0.3823, 0.2457]], "relaxed_in": "r²SCAN+U (U = 1.7 eV on Mn)", "starting_structure": "a calculated one from the Materials Project"}, "values": {"gap_slope_with_pressure_meV_per_GPa": 26.8, "gap_slope_with_log_volume_eV": -0.87, "least_direct_gap_slope_with_log_volume_eV": -0.87, "log_moment_slope_with_log_volume": 0.04, "hydrostatic_bulk_modulus_GPa": 32.3}, "ground_state": {"method": "r²SCAN+U", "program": "dft", "energy_above_hull_meV_per_atom": 0, "band_gap_eV": 3.18, "magnetic_order": "ferromagnetic"}, "notes_on_the_results": {"notes": ["With 2% less and more volume (steps of 0.02 in ln V), and the shape and atoms relaxed, in the same magnetic order, the pressure changes by +0.70 and −0.60 GPa, which is a bulk modulus of 32.3 GPa. Each 1% of volume changes a by 0.52% and c by −0.03%.", "The r²SCAN+U gap changes by +16 meV when squeezed and by −19 meV when stretched, so dE/d ln V is −0.87 eV and dE/dP is 26.8 meV per GPa.", "The gap stays direct, so the least direct gap has nearly the same slope.", "The integral of the spin density's size, which is 0.41 μB per atom, changes by −0.08% when squeezed and by +0.08% when stretched, so d ln m/d ln V is 0.04. The net moment doesn't change.", "A slope of under 1 eV in the volume is within the method's error, so even its sign is unsure."]}, "run_times": {"this_property": ["r²SCAN+U relaxation in a fixed cell, 5 runs (8 atoms, 432 k-points, spin-polarised): from 9 s (2 steps) to 15 s (4 steps) on 16 vCPUs (AMD EPYC), summing to 59 s.", "r²SCAN+U single point with band energies, 2 runs (8 atoms, 432 k-points, bands at 40 k-points, spin-polarised): 26 to 27 s each on 4 vCPUs (AMD EPYC).", "r²SCAN+U single point with band energies (8 atoms, 432 k-points, bands at 40 k-points, spin-polarised): 9 s on 16 vCPUs (AMD EPYC).", "Together these used 22 vCPU-minutes."]}}